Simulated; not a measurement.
{"formula": "Mg4RhPd2", "space_group": "Cmmm", "property": "Bader charges", "method": {"name": "r²SCAN, with Bader's analysis of the density", "program": "our DFT code", "known_error": "In our tests on over 100 crystals, our DFT code's and VASP's mean charges of an element differed by 0.01 e in the median, and by about 0.3 e at most, in perchlorates, where our DFT code's match a calculation with all the electrons."}, "notes": ["A Bader charge is not an oxidation state: in a salt it's usually smaller, and in an alloy it also counts how the atoms share the space.", "Our own script averages the atoms' charges, and gives any maximum of the density on a bond between two like atoms of a non-metal or metalloid to those atoms.", "Electrons between the atoms, as in an electride, count as an atom's unless the density has a maximum there."], "values": {"mean_charges_e": {"Mg": 1.53, "Rh": -2.09, "Pd": -2.01}, "mean_basin_volumes_Å3": {"Mg": 6.5, "Rh": 32.3, "Pd": 31.7}}, "structure": {"cell": {"a": 6.202, "b": 8.839, "c": 4.445}, "sites": [["Mg", "4e", 0.25, 0.25, 0], ["Mg", "4h", 0.257, 0, 0.5], ["Rh", "2a", 0, 0, 0], ["Pd", "4j", 0, 0.2397, 0.5]], "relaxed_in": "r²SCAN", "starting_structure": "a calculated one from the Alexandria database"}, "ground_state": {"method": "r²SCAN", "program": "our DFT code", "energy_above_hull_meV_per_atom": 72, "magnetic_order": "none"}, "run_times": {"this_property": ["Our DFT code, r²SCAN single point with Bader charges (7 atoms, 756 k-points): 25 s on 4 vCPUs (AMD EPYC)."]}}